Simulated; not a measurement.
{"fragment": "Rh(acac)(cod)", "formula": "RhC13H19O2", "abbreviations": {"acac": "acetylacetonate, C5H7O2", "cod": "1,5-cyclooctadiene, C8H12"}, "face": "Rh(100)", "about": "Part of a network of reactions for the thermal atomic layer deposition of Rh on itself. The slab was cut from the crystal at rev-vdW-DF2's lattice (a = 3.811 Å), and is 7.6 Å thick, with its lowest 60% of atoms held. In rev-vdW-DF2 its surface energy is 14% above that of the lowest face that was tried, (111). In rev-vdW-DF2's tests of this slab with Cl, CO and an adatom, a finer k-mesh than the energies' moved an energy of adsorption by up to 0.01 eV (0.6%), a wider cell (where the site was the same) by 0.007 eV (0.4%), and more held layers by 0.02 eV (1.1%), where the percentages are of those energies' mean size.", "method": "Plane-wave PAW DFT. rev-vdW-DF2 made the structures and vibrations, from starts that learned potentials proposed, and r²SCAN+rVV10, optB88-vdW and RPBE are single points on those structures. optB88-vdW is close kin to rev-vdW-DF2, so their agreement shows little, and RPBE has no dispersion, so it binds large fragments too weakly. A star marks what is adsorbed. Each fragment is alone in its cell on a clean face, where a film that grows is crowded and rough. Energies are electronic, with no zero-point energy unless they say so. The slab is Rh125, with its lowest 75 atoms held, in a cell of 1.82 nm² by 27.5 Å, with a dipole correction. Its k-mesh is 2×2 shifted for structures and 3×3 shifted for energies, which are extrapolated from a Gaussian smearing of 0.2 eV. Each energy had a search for lower electronic states. rev-vdW-DF2's also tested for a magnet, and the other methods have spin only where it found one. Free molecules and solids were relaxed in rev-vdW-DF2 too, in cells and meshes of their own, and each method has one cutoff for them and the slab. Atoms count as bonded within 1.22 times the sum of their covalent radii plus 0.1 Å, and hollows of different stacking aren't told apart. Wavenumbers are with the slab held still, so by the reduced mass the stretch of a bond to one of its atoms is too low, by up to about half where that atom is much the lighter.", "search": "The learned potential PET-MAD relaxed 112 starts, which were made by bringing the free molecule down onto the face, and as that could put its centre on the slab, 72 more that were docked. It then tried 96 changes to the lowest. Another learned potential relaxed 144 more starts. DFT relaxed 4 of the proposed structures.", "known_errors": ["Against 9 binding energies of H, O and small molecules on Ru, Rh and Ir, derived from measurements, the mean absolute error was 0.33 eV (29% of the mean size) in rev-vdW-DF2, 0.49 (43%) in r²SCAN+rVV10, 0.33 (29%) in optB88-vdW and 0.29 (25%) in RPBE. In rev-vdW-DF2, all of them were too strong. RPBE's error is mostly that of NH₃ and two alkanes, which it binds too weakly or not at all. In rev-vdW-DF2, 7 differences between them of over 0.2 eV (0.61 on average) were 25% off, and 100% had the right sign. So rev-vdW-DF2 missed our pass mark (0.2 eV and 25%, with differences under 50% off and 85% right in sign). Trends between faces are barely tested. No measured case had a halogen, a precursor or a large ligand, or was on Mo or a compound.", "In all 26 whole reactions that were checked against tabulated enthalpies (of metal halides, carbonyls and RuO₄), all four methods put the way from the gaseous precursor to the film too far uphill, by a mean 1.6 to 1.9 eV a molecule (47% to 57% of the mean size). Their spread doesn't show this error, and how it's shared among the steps is unknown.", "A random 75 early fragments were searched again, about three times as hard and from another seed. In rev-vdW-DF2 that found a state over 0.1 eV lower (3% of a mean formation energy) in 6 of them, by at most 0.8 eV. The larger ones among them had had about 50 to 65 starts on PET-MAD, where later ones have 112."], "first_starts_that_became_something_else_on_PET-MAD": {"Rh(cyclo[CCH2CH2CHCHCH2CH2CH])(acac)* + H*": 1}, "adsorption_energy_eV": {"reaction": "Rh(acac)(cod)(g) → Rh(acac)(cod)*", "rev-vdW-DF2": -3.26, "r²SCAN+rVV10": -4.0, "optB88-vdW": -3.23, "RPBE": 0.02, "range": "4.02 eV, 153% of their mean size (0.77 eV without RPBE)", "signs": "too near zero to tell"}, "formation_energy_eV": {"reaction": "Rh(solid) + 13 CH4(g) + 2 H2O(g) → Rh(acac)(cod)* + 18.5 H2(g)", "rev-vdW-DF2": 10.28, "r²SCAN+rVV10": 11.15, "optB88-vdW": 10.1, "RPBE": 15.69, "range": "5.59 eV, 47% of their mean size (1.05 eV without RPBE)", "signs": "agree"}, "desorption": {"about": "Whole, by detailed balance with an ideal gas, assuming that every collision sticks with no barrier, on 15 sites a nm². It may react sooner. The adsorbate's atoms vibrate harmonically on a rigid slab, with imaginary modes and those under 50 cm⁻¹ raised to that, which understates the entropy of what is loosely bound.", "°C": [200, 300, 400], "rev-vdW-DF2_zero_point_change_on_adsorbing_eV": -0.12, "free_energy_of_adsorption_at_10_Pa_eV": {"rev-vdW-DF2": [-1.81, -1.48, -1.17], "r²SCAN+rVV10": [-2.55, -2.22, -1.91], "optB88-vdW": [-1.78, -1.45, -1.13]}, "log10_rate_constant_per_s": {"rev-vdW-DF2": [-15.6, -9.4, -5.1], "r²SCAN+rVV10": [-23.5, -15.9, -10.7], "optB88-vdW": [-15.3, -9.2, -4.9], "range": [8.2, 6.7, 5.8]}, "unbound_at_this_structure_or_too_weakly_bound_for_a_rate_in": ["RPBE"]}, "in_rev-vdW-DF2": {"bonded": "Rh to 4 Rh; C to 1 Rh (×3); O to 1 Rh (×2); C to 2 Rh; H to 1 Rh", "bonds_to_the_slab_Å": {"Rh1–Rh(s)": [2.76, 2.88, 2.93, 3.08], "C6–Rh(s)": [2.17], "O7–Rh(s)": [2.05], "C8–Rh(s)": [2.33, 2.46], "C10–Rh(s)": [2.13], "O15–Rh(s)": [2.06], "C18–Rh(s)": [2.4], "H19–Rh(s)": [1.9]}, "own_bonds_Å": {"C2–C6": 1.51, "Rh1–O7": 2.15, "C6–O7": 1.37, "C6–C8": 1.45, "C8–C10": 1.46, "C10–C11": 1.51, "Rh1–O15": 2.29, "C10–O15": 1.35, "Rh1–C16": 2.1, "Rh1–C18": 2.19, "C16–C18": 1.42, "C18–H19": 1.16, "C18–C20": 1.52, "C20–C23": 1.54, "Rh1–C26": 2.12, "C23–C26": 1.51, "Rh1–C28": 2.15, "C26–C28": 1.42, "C28–C30": 1.52, "C16–C33": 1.51, "C30–C33": 1.53}, "bader_charge_e": -0.36, "bader_charges_e": {"Rh1": 0.56, "C2": 0.03, "C6": 0.48, "O7": -1.0, "C8": -0.11, "C10": 0.52, "C11": 0.03, "O15": -1.01, "C16": -0.05, "C18": -0.16, "C20": 0.05, "C23": 0.04, "C26": -0.07, "C28": -0.08, "C30": 0.06, "C33": 0.06}, "work_function_eV": {"clean": 5.37, "with_it": 4.21}, "d_band_centre_of_the_bonded_atoms_when_clean_eV": -1.69, "largest_move_of_a_slab_atom_Å": 0.13, "wavenumbers_cm-1": "47 52 65 77 82 91 117 156 160 162 173 197 206 225 228 235 243 260 278 311 327 350 355 363 377 410 450 473 483 490 513 545 560 627 656 681 773 786 795 813 822 831 848 860 869 914 943 949 957 980 983 986 992 995 1032 1060 1068 1084 1136 1149 1156 1172 1186 1201 1210 1215 1232 1276 1285 1295 1315 1317 1338 1341 1346 1381 1393 1402 1405 1409 1412 1415 1417 1429 1436 1455 2280 2826 2869 2893 2894 2895 2907 2941 2946 2949 2953 2959 2990 2995 2996 3016 3022 3041 3058", "poses_and_their_eV_above_it_on_the_structures_mesh": [["Rh to 4 Rh; C to 1 Rh (×3); O to 1 Rh (×2); C to 2 Rh; H to 1 Rh", 0.0], ["Rh to 4 Rh; C to 1 Rh (×3); O to 1 Rh (×2); C to 2 Rh", 0.06], ["Rh to 4 Rh; C to 1 Rh (×3); O to 1 Rh (×2); C to 2 Rh; H to 1 Rh", 0.11]], "structure_Å": "Rh1 0.00 0.00 2.23; C2 -3.46 2.54 2.96; H3 -3.12 2.41 4.00; H4 -3.08 3.51 2.59; H5 -4.56 2.56 2.95; C6 -2.92 1.41 2.11; O7 -1.55 1.47 2.02; C8 -3.67 0.17 2.06; H9 -4.68 0.24 2.47; C10 -3.13 -1.19 2.08; C11 -3.84 -2.21 2.95; H12 -3.58 -3.23 2.63; H13 -4.93 -2.09 2.91; H14 -3.51 -2.09 4.00; O15 -1.79 -1.41 2.02; C16 0.70 -1.72 3.23; H17 0.19 -2.57 2.75; C18 1.81 -1.20 2.50; H19 2.18 -1.99 1.75; C20 2.95 -0.42 3.14; H21 3.86 -0.57 2.54; H22 3.16 -0.86 4.13; C23 2.66 1.09 3.24; H24 3.17 1.53 4.12; H25 3.10 1.59 2.36; C26 1.19 1.42 3.27; H27 0.93 2.41 2.87; C28 0.27 0.84 4.19; H29 -0.64 1.41 4.40; C30 0.68 -0.18 5.23; H31 0.10 -0.02 6.15; H32 1.74 -0.02 5.51; C33 0.46 -1.60 4.71; H34 1.09 -2.34 5.25; H35 -0.59 -1.90 4.89; Rh(s) -1.11 -1.32 0.08; Rh(s) -1.10 1.49 0.02; Rh(s) 1.60 -1.23 0.10; Rh(s) 1.59 1.46 0.03; Rh(s) -3.80 1.47 0.13; Rh(s) -3.83 -1.28 0.07"}, "doubts": ["Some of these results are doubtful; see the notes after them."], "notes_on_the_results": {"doubts": ["In DFT 1 of its 4 starts didn't stay whole, and the lowest of those became Rh(cyclo[CCCH2CH2CHCHCH2CH2])(acac)* + 2 H*, so this minimum may be a high and short-lived one, whose energy is no guide to how strongly the face binds it."]}, "run_times": ["a search for a fragment's poses with the learned potential PET-MAD (160 atoms): 2,847 s on 16 vCPUs (AMD EPYC).", "relaxations with a learned potential, and not DFT (160 atoms): 50 s on one shared H100.", "rev-vdW-DF2 relaxation of a slab, 5 runs (125 to 160 atoms): 209 to 1,488 s each on 16 vCPUs (AMD EPYC, Intel Xeon).", "a run of the DFT code that needed more memory, 2 runs (125 to 160 atoms): 240 to 1,071 s each on 16 vCPUs (AMD EPYC, Intel Xeon).", "rev-vdW-DF2 single point on a slab, with a search for lower electronic states, 2 runs (125 to 160 atoms): 957 to 1,332 s each on 32 vCPUs (Intel Xeon).", "r²SCAN+rVV10 single point on a slab, with a search for lower electronic states, 2 runs (125 to 160 atoms): 545 to 551 s each on 16 vCPUs (AMD EPYC, Intel Xeon).", "optB88-vdW single point on a slab, with a search for lower electronic states, 2 runs (125 to 160 atoms): 224 to 249 s each on 16 vCPUs (AMD EPYC).", "RPBE single point on a slab, with a search for lower electronic states, 2 runs (125 to 160 atoms): 101 to 220 s each on 16 vCPUs (AMD EPYC).", "rev-vdW-DF2 single point on a slab, with a search for lower electronic states (125 atoms): 273 s on 16 vCPUs (Intel Xeon).", "rev-vdW-DF2 force constants of an adsorbate by finite differences in the DFT code, 6 runs (160 atoms): 1,895 to 10,971 s each on 16 vCPUs (AMD EPYC, Intel Xeon)."]}